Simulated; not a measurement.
{"formula": "Rb2BeCl4", "space_group": "P2_1/m", "property": "band gap", "method": {"name": "HSE06, without phonons or spin–orbit coupling, but for the values that name the coupling", "program": "dft"}, "notes": ["Coordinates of k are in the reciprocal axes of the conventional cell."], "caution": "The crystal's structure or ground state is in some doubt; see the notes after the results.", "structure": {"cell": {"a": 6.513, "b": 6.812, "c": 9.153, "beta": 110.02}, "sites": [["Rb", "2e", 0.1985, 0.25, 0.0289], ["Rb", "2e", 0.3448, 0.25, 0.6011], ["Be", "2e", 0.8284, 0.25, 0.2294], ["Cl", "2e", 0.6082, 0.25, 0.3413], ["Cl", "2e", 0.6729, 0.25, 0.9895], ["Cl", "4f", -0.0202, 0.5093, 0.7132]], "relaxed_in": "r²SCAN+rVV10", "starting_structure": "a calculated one, made by putting other elements into a structure from the Materials Project or the Crystallography Open Database and relaxing it with the learned potential PET-OMat"}, "values": {"band_gap_eV": 6.85, "gap_type": "indirect, but nearly direct", "valence_top_at": "zone-boundary point k = (0.5, 0, 0)", "conduction_bottom_at": "Γ", "least_direct_gap_eV": 6.87, "least_direct_gap_at": "Γ", "band_gap_with_spin_orbit_eV": 6.85}, "ground_state": {"method": "r²SCAN+rVV10", "program": "dft", "energy_above_hull_meV_per_atom": 13, "band_gap_eV": 6.11, "magnetic_order": "none"}, "notes_on_the_results": {"notes": ["Spin–orbit coupling doesn't change the gap in r²SCAN on this structure, and so is taken not to change HSE06's.", "The remaining notes are on the crystal's structure and ground state.", "The crystal's relaxation moved far from the starting structure.", "The crystal lies 13 meV per atom above another structure of this formula, one built by analogy with a form of Rb₂ZnCl₄, in space group Pnma."], "on_the_method": {"known_error": "In our tests on 19 halides to which it gave over 6 eV, HSE06 was 2 eV narrower than the measured gap on average."}}, "run_times": {"this_property": ["HSE06 single point with band energies (14 atoms, 18 k-points, bands at 7 k-points): 20 s on 16 vCPUs (Intel Xeon).", "r²SCAN single point, 2 runs (14 atoms): 10 s (24 k-points) and 24 s (96 k-points) on 4 vCPUs (Intel Xeon).", "r²SCAN single point with band energies (14 atoms, 24 k-points, bands at 85 k-points): 14 s on 16 vCPUs (Intel Xeon).", "r²SCAN single point with band energies (14 atoms, 24 k-points, bands at 25 k-points): 19 s on 4 vCPUs (Intel Xeon).", "r²SCAN+SOC single point with band energies (14 atoms, 24 k-points, with a search for the band edges over many further k-points): 14 s on 16 vCPUs (Intel Xeon).", "Together these used 16 vCPU-minutes.", "Of these, the runs added for a study of the band edges with spin–orbit coupling (methods run: r²SCAN, r²SCAN+SOC) used 11 vCPU-minutes.", "A calculation may also rest on runs that weren't added for it."]}}